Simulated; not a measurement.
{"formula": "TaCu2Au3", "space_group": "P4/mmm", "property": "optical response and colour of a metal", "method": {"name": "r²SCAN", "program": "dft", "known_error": "In our tests on 21 metals, its reflectance near 633 nm missed the measured one by 4 percentage points in the median, but by 19 to 28 in copper, TiN and AuAl₂, and in an earlier test by 38 in VN."}, "notes": ["The spectrum is that of independent particles, without local fields or spin–orbit coupling. The free electrons' damping isn't calculated, but taken as 0.1 eV. The transitions between bands are smeared by 0.1 eV, and their lifetimes, which would smooth peaks and dips, are left out.", "A reflectance is a flat surface's at normal incidence, and the colour is that of its mirror reflection in daylight. They and ε are means over polarisations. The film is free-standing and has that mean ε, and the sunlight is AM1.5G. The sphere is far smaller than the wavelength, and a value for a range is a mean over photon energy.", "r²SCAN puts the filled d bands of Cu and Au too high, so any transitions from them begin too low, in a true metal by some tenths of an eV.", "The lowest plasmon is taken as the first energy at which ε₁ rises through zero with an ε₂ under 2, or under 5 if that zero is sharp."], "values": {"unscreened_plasma_energy_of_free_electrons_eV": 6.61, "least_unscreened_plasma_energy_over_polarisations_eV": 5.5, "polarisation_of_plasmon_and_onset": "across c", "lowest_plasmon_eV": null, "interband_onset_eV": null, "reflectance_percent": {"450 nm": 50, "550 nm": 60, "633 nm": 70, "650 nm": 71}, "permittivity_at_633_nm": {"ε1": -12, "ε2": 13}, "interband_ε2": {"0.5 eV": 82, "0.75 eV": 59, "1 eV": 41, "1.25 eV": 29, "1.5 eV": 18, "2 eV": 12, "3 eV": 11, "5 eV": 6.6}, "plasmonic_quality_−ε1/ε2_at_633_nm": 0.95, "colour_CIELAB": {"L*": 82, "a*": 5, "b*": 10, "C*": 11}, "sunlight_absorbed_by_an_opaque_piece_percent": 29, "daylight_through_a_10_nm_film_percent": 35, "width_of_hyperbolic_range_eV": 0.0, "absorption_of_a_small_sphere_in_water_um2_per_um3": {"400 to 700 nm": 21, "700 to 1350 nm": 3.1}, "mean_interband_ε2_from_800_to_2500_nm": 43}, "structure": {"cell": {"a": 2.927, "c": 10.813}, "sites": [["Ta", "1a", 0, 0, 0], ["Cu", "2g", 0, 0, 0.3442], ["Au", "1d", 0.5, 0.5, 0.5], ["Au", "2h", 0.5, 0.5, 0.184]], "relaxed_in": "r²SCAN", "starting_structure": "a calculated one from the Alexandria database"}, "ground_state": {"method": "r²SCAN", "program": "dft", "energy_above_hull_meV_per_atom": 39, "magnetic_order": "none"}, "notes_on_the_results": {"notes": ["The free electrons' plasma energy is 6.61 eV (7.1 across c and 5.5 along c). The plasmon is given for light polarised across c, where the crystal conducts best. That polarisation's ε₁ first rises through zero at 11.87 eV, but with an ε₂ of 2.1 that is too damped to count as a plasmon. With such a loss a zero counts only if its width is under a fifth of its energy, and this one's width is 6.09 eV. That polarisation has no plasmon up to 24 eV.", "For light polarised across c, the ε₂ of the transitions between bands is already over 1 at 0.3 eV, the lowest energy that is looked at, so no onset is given.", "At 633 nm, depending on the polarisation, it reflects 71% across c and 67% along c, a contrast of 3 points by the unrounded values.", "Between 0.5 and 5 eV, a small sphere of it in water absorbs with its most prominent peak at 3.84 eV, where its cross-section for each volume is 58 μm² per μm³ and ε is −2.6 + 6.9i for the polarisation that absorbs most. The sphere's plasmon needs ε₁ near −3.5 and a small ε₂.", "From 4.96 eV to 7.32 eV, ε₁ is negative for one polarisation and positive for another, and that is the widest of several such stretches. But to count as hyperbolic it has to be larger in size than ε₂ in both, and no such range is 0.05 eV wide. Within that stretch it comes nearest at 5.81 eV, where ε is −0.87 + 5.4i across c and 0.87 + 5.5i along c."]}, "run_times": {"this_property": ["r²SCAN single point with independent-particle optics (6 atoms, 676 k-points, 338-point k-mesh for the optics, 91 bands, k·p interpolation between the k-points): 52 s on 4 vCPUs (AMD EPYC)."]}}